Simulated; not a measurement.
{"formula": "MnAl2Te4", "space_group": "I-42m", "property": "electronic permittivity and Born charges", "method": {"name": "HSE06 perturbation theory, with the ions held, on the structure from r²SCAN+rVV10, in its magnetic order and averaged over that order's domains", "program": "dft", "known_error": "In our tests of HSE06 on 15 magnetic insulators, beside four in which it gave no value or didn't finish, the electronic permittivity was typically 6% from the measured one, and no crystal's mean error was much over 10%, except in two compounds of Eu, whose values were 20 and 51% too high."}, "notes": ["The structure's stability wasn't tested in HSE06.", "The values leave out spin–orbit coupling.", "The remaining notes are on the crystal's structure and ground state.", "A real form can lie above another if it is made at high pressure or temperature. DFT can also misrank two forms, as r²SCAN puts rutile above anatase, and hcp Co above bcc.", "Without a U, the gap in r²SCAN+rVV10 of a compound with moments on an open d shell can be several times too narrow.", "With spin–orbit coupling a gap in r²SCAN+rVV10 is usually too narrow, so it needn't be nearer the real one than the gap without.", "r²SCAN+rVV10 can choose the wrong magnetic order, or give one to a crystal that really has none."], "caution": "Some of these results are doubtful; see the notes after them.", "values": {"electronic_permittivity": null, "refractive_index": null, "principal_refractive_indices": null, "birefringence": null, "reflectance_below_the_gap": null, "electronic_polarisability_Å3_per_formula_unit": null, "electronic_permittivity_tensor": null, "born_charges_e": null}, "structure": {"cell": {"a": 5.928, "c": 12.443}, "sites": [["Mn", "2a", 0, 0, 0], ["Al", "4d", 0, 0.5, 0.25], ["Te", "8i", 0.2306, 0.2306, 0.3783]], "relaxed_in": "r²SCAN+rVV10", "starting_structure": "a calculated one from the Materials Project"}, "ground_state": {"method": "r²SCAN+rVV10", "program": "dft", "energy_above_hull_meV_per_atom": 10, "magnetic_order": "antiferromagnetic"}, "notes_on_the_results": {"notes": ["The numbers that follow are only as calculated, and are too unsure to count as results. The response to a field didn't converge with the k-points of our usual mesh, and a run on a finer one gave no result.", "Electronic permittivity ε∞, with the ions held: 6.56 in the plane of a and b and 6.49 along c, with a mean of 6.54. Well below the gap and above the vibrations, the mean gives a refractive index of 2.557, and the birefringence is 0.013, with the lower index for a field along c.", "Born charges in e, as means over directions: Mn +1.81 (principal values +1.56, +1.56 and +2.33), Al +2.44 (principal values +2.05, +2.63 and +2.63), Te −1.67 (principal values −2.27, −1.92 and −0.82).", "Where the gap without exact exchange is narrow or closed, as it is here, HSE06's electronic permittivity can be far off.", "The remaining notes are on the crystal's structure and ground state.", "The crystal lies 10 meV per atom above another structure of this formula, one built by analogy with a form of MnIn₂Te₄, in space group I-4."]}, "run_times": {"this_property": ["HSE06 single point (14 atoms, 15 k-points, spin-polarised): 42 s on 16 vCPUs (AMD EPYC).", "HSE06 DFPT permittivity and Born charges with their ground state (14 atoms, 15 k-points, spin-polarised): 37 min on 32 vCPUs (AMD EPYC).", "PBEsol+U single point (14 atoms, 24 k-points, spin-polarised): 18 s on 4 vCPUs (AMD EPYC).", "PBEsol+U single point (14 atoms, 98 k-points, spin-polarised): 18 s on 16 vCPUs (AMD EPYC).", "PBEsol+U single point with band energies, 3 runs (14 atoms, 98 k-points, spin-polarised): from 17 s (bands at 15 k-points) to 37 s (bands at 64 k-points) on 16 vCPUs (AMD EPYC), summing to 82 s.", "PBEsol+U DFPT permittivity and Born charges with their ground state (14 atoms, 15 k-points, spin-polarised): 66 s on 16 vCPUs (AMD EPYC).", "PBEsol+U DFPT permittivity and Born charges with their ground state (14 atoms, 64 k-points, 600-point k-mesh for the field's response in a reduced basis, spin-polarised): 12 min on 32 vCPUs (Intel Xeon).", "HSE06 DFPT permittivity and Born charges with their ground state, unfinished (14 atoms, 50 k-points, spin-polarised): 10 h on 32 vCPUs (AMD EPYC).", "Together these used 347 vCPU-hours."]}}